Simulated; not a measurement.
{"title": "A matched pair for the selective deposition of HfO₂: HfCpCl₃, with BuSH as the inhibitor, on W(110) and on SiO₂", "precursor": "HfCpCl₃ [trichloro(cyclopentadienyl)hafnium]", "inhibitor": "BuSH [butanethiol]", "co-reactant": "H₂O [water]", "series": ["Selective deposition: each precursor, after BuSH [butanethiol], on two surfaces. The first is bare W(110), and the second is amorphous SiO₂ with 4.1 OH per nm²", "Selective deposition: HfCpCl₃ [trichloro(cyclopentadienyl)hafnium], after each inhibitor, on two surfaces. The first is bare W(110), and the second is amorphous SiO₂ with 4.1 OH per nm²"], "method": "Plane-wave PAW DFT, on periodic slabs. Learned potentials quenched any glass and proposed the poses and paths, and r²SCAN+rVV10 refined the lowest, so it gives the structures, bond lengths and charges. The other functionals' energies are single points on those structures, with hybrids only where the slab has a gap. A lower pose or path may exist, and only a few sorts of first reaction were searched. On a layer those were up to three sorts at what is left of the surface, and one attack on the inhibitor.", "known_errors": "Such calculations failed our test of whether they predict a measured selectivity. A kinetic rule, which we fixed beforehand, turned their energies into a call of growth on one surface, on the other, or with no selectivity. It was right for 22 of 50 published cases (44%), where always saying “no selectivity” is right for 25. Of the 25 selective cases it got 6 and had 3 backwards, and it called 9 of the other 25 selective. Where all the functionals agreed it was right for 19 of 38. On 24 further cases it got 11, as does that same guess. This tests the slabs, the energies and that rule together, and says nothing of any one energy's accuracy. The simpler comparisons of rates that are given here weren't tested themselves, and neither they nor the methods' agreement should be read as a forecast of whether or where a film grows. Each surface is one small, ideal patch, which is taken to stay as it is. A rate is that of the most reactive site that was found, however scarce, so a face with few such sites can seem as reactive as one with many. Steps, grain boundaries, dirt, later reactions, the precursor's decomposition in the gas and the growth of nuclei are left out, so a ratio of first steps' rates isn't a film's selectivity. This method's transition states missed our check against measurements: r²SCAN+rVV10 put 18 of 19, mostly of small molecules on silicon and metals, lower against the gas than experiments do, and was off by 0.38 eV on average (76% of their mean size, or 3.7 decades in a rate at 250 °C), and rev-vdW-DF2 by 0.30 eV (59%). A second check judged r²SCAN+rVV10's mean errors by pass marks that we fixed beforehand. Its measurements are mostly of small molecules, and its desorptions mostly of weakly bound ones, near 200 K. The 55 free-energy barriers to desorption from metals were 22% off, mostly too high, which passes, but is no better than guessing one value for all (rev-vdW-DF2 was 30% off, mostly too low, and misses). Without Au and Ag r²SCAN+rVV10's error is 32%, which would miss. The 31 on bare oxides and graphite were 18% off, which passes (rev-vdW-DF2 was 29% off, and misses). The 20 prefactors of desorption were 1.5 decades off, mostly too high, which only just passes, but is no better than guessing one value for all. The 16 free-energy barriers to a first reaction on metals were 26% off, mostly too low, which misses (rev-vdW-DF2 was 26% off, mostly too low, and misses). The 14 free-energy barriers to a layer's decomposition on metals were 51% off, mostly too high, which misses, and is no better than guessing one value for all (rev-vdW-DF2 was 50% off, and misses). The worst was four times too high, in a perfect layer that left its fragments no free site, and 3 more layers gave no value. The 10 chances that a precursor reacts at a collision were 4.2 decades off, too high in 8, which misses, and is no better than guessing one value for all (rev-vdW-DF2 was 4.0 decades off, too high in 8, and misses). About half of those references are our estimates from the dose that saturates a face, whereas the calculation is for its best site. The 12 chances that H₂ or CH₄ reacts at a collision with a metal were 1.6 decades off, too high in 12, which passes (rev-vdW-DF2 was 1.0 decades off, too high in 10, and passes). The 43 full layers' densities were 27% off, which misses. On metals the outcome was right for 42 of 43 molecules that react on heating, and 18 of 27 that leave whole, which misses. Another 5 of its slowest cases hadn't ended. No rate was checked for a precursor of Mo, Ru or Hf, on a native oxide, or for any precursor on a layer. The SiO₂ slab isn't in its lowest form. The values here count from the slab as it was prepared, unless they say otherwise.", "definitions": "Energies are electronic ones, in eV, with no zero-point term. A binding energy, a top and a reaction energy count from the surface and the molecule apart, and are negative where they lie lower. A reaction's top is its highest saddle, or what stands in for one, and its products may lie higher still. Its barrier is that top above the whole molecule's bound state, as it's given. No barrier was searched between that state and the gas or a path's start, so the desorption barrier is taken as the binding's size. A reaction's values are those of the site where its path was followed, and its product may lie lower at another. A table of the fastest reaction's rates takes each method's own fastest at each temperature. But on a layer each reaction's way in from the gas was followed too, and gives the top where it's the harder step. A layer's loss counts from the intact layer, with any co-reactant apart. It's that of one of the better-held molecules, so a weaker one may go sooner, and the last ones later. A method that has no value for it is given r²SCAN+rVV10's in the fates. Those and the uptakes are a freshly dosed layer's, before any co-reactant. A star marks what is bound to the surface, and ·H a molecule or ligand that has taken up a hydrogen.", "rates": {"about": "Rates are by transition-state theory, from each named method's energies on r²SCAN+rVV10's structures, with a value for each temperature. The spread is the range of the methods' logarithms. rev-vdW-DF2 and optB88-vdW are close kin, so their agreement shows little. Gases are ideal, with their translation, rigid rotation, symmetry number and spin. Calculated vibrations are r²SCAN+rVV10's harmonic ones, of the whole molecule and of the surface's light atoms that it engages. A small imaginary one counts as real, and any under 50 cm⁻¹ is raised to that. Estimated vibrations come from a rule of ours, which turns a gas's rigid motions into soft vibrations and is fitted to calculated ones, so their prefactors are only typical ones. On 919 calculated states, most of them outside that fit, it misses the free energy's thermal part by 12% on average (about 13-fold in a rate at 280 °C), and by far more with bulky ligands, so it's shifted to match a like calculated state where there is one. For a bulky precursor that is bonded or reacting on an insulator's layer, that shift instead comes from fits of ours to how tightly its structure is held, made on about 4,000 calculated states. With each face left out in turn, they miss those states' thermal part by 5% on average (about threefold in a rate at 250 °C). They're less sure in the most crowded states, and at a top that is no saddle. On a conductor's layer the same fits are used, and are less sure, since they were made on insulators. They're corrected there by half of their mean miss on the clean face, for that precursor or else for others. Every site is taken to cover 0.2 nm², to match the calculated one, to ignore its neighbours and to trap each molecule that strikes it while it's empty. Desorption follows from that by detailed balance. “At once” marks a constant over kT/h, about 10¹³ s⁻¹, where this theory fails and no spread is given. A reaction's rate is how fast an unreacted site is converted for good, if that were its only reaction. A product can fall back until its by-product leaves, or until a further step uses it up, which is assumed to take a second. Only the time that a site spends unreacted is counted, so a rate can exceed that step's. A reaction with no barrier, whose product lies below the bound molecule, is taken straight from the gas, with no wait as that molecule, so its rate is an upper limit. A layer's group that leaves as a molecule counts as lost only once it's in the gas. An H atom that splits off an arriving molecule on a metal is assumed not to return. The rate includes the wait for a molecule, so it can't exceed the collisions, and methods that all reach that limit may still differ on the barrier. Tunnelling, other conformers and a weakly bound molecule's free gliding are left out, so the spread isn't the whole error. These are single steps on an ideal face, and not rates of growth.", "celsius": [150, 250, 350], "pressures_Pa": {"precursor": 10, "inhibitor": 100, "co-reactant": 100}}, "surfaces": {"W(110)": {"is": "bare W(110)", "work_function_eV": {"r²SCAN+rVV10": 4.99}}, "SiO₂": {"is": "amorphous SiO₂ with 4.1 OH per nm²", "note": "This is one patch of 1.5 nm² of one glass, whose sites differ from each other and from other patches'. It has strained small rings, and hollows about 5 Å deep.", "slab's_band_edges_from_the_vacuum_eV": {"r²SCAN+rVV10": {"highest_filled": -8.15, "lowest_empty": -1.93}, "HSE06-D3(BJ)": {"highest_filled": -9.09, "lowest_empty": -1.75}}}}, "precursor_on_the_clean_surfaces": {"W(110)": {"cell": "1.13 nm², 64 atoms before the gas, 3×3 k-points and 510 eV", "doubts": ["Some of these results are doubtful; see the notes after them."], "whole_molecule": {"held_by": "4 bonds between its Hf and the face's W and 5 bonds between its Cl and the face's W", "shortest_distances_Å": {"its Hf to the face's W": 2.88, "its Cl to the face's W": 2.55}, "its_most_stretched_bond": "Hf–Cl, by 20%", "bader_charge_of_the_bound_molecule_e": -0.69, "binding_energy_eV": {"r²SCAN+rVV10": -3.29, "rev-vdW-DF2": -2.86, "optB88-vdW": -2.74, "spread": "0.55 eV (17%)"}, "vibrations": "calculated", "desorption": {"log10_prefactor_per_second_at_250_C": 18.3, "log10_rate_constant_per_second": {"r²SCAN+rVV10": [-19.9, -12.6, -7.7], "rev-vdW-DF2": [-14.8, -8.5, -4.2], "optB88-vdW": [-13.3, -7.2, -3.1], "spread": [6.6, 5.4, 4.6]}}}, "fastest_reaction_by_r²SCAN+rVV10_at_250_C": {"equation": "HfCpCl₃ → Hf(C₅H₅)Cl₂* + Cl*", "doubts": ["Some of these results are doubtful; see the notes after them."], "sort": "scission of its Hf–Cl bond", "bader_charge_of_the_gas's_atoms_at_its_end_e": -0.71, "reaction_energy_eV": {"r²SCAN+rVV10": -3.4, "rev-vdW-DF2": -2.95, "optB88-vdW": -2.82, "spread": "0.58 eV (17%)"}, "vibrations": "calculated", "notes_on_the_results": {"doubts": ["No barrier was found on the path to its product, so its rate is an upper limit."]}}, "other_reactions": [{"equation": "HfCpCl₃ → C₅H₄Cl₃Hf* + H*, by C–H scission", "doubts": ["Some of these results are doubtful; see the notes after them."], "r²SCAN+rVV10": {"reaction_energy_eV": -4.07}, "notes_on_the_results": {"doubts": ["Another proposed path, which might be lower, came to nothing in DFT."]}}], "notes_on_the_results": {"doubts": ["The bound molecule has a bond far longer than in the gas (Hf–Cl, by 20%), so it's only loosely called whole."]}}, "SiO₂": {"whole_molecule": {"held_by": "2 bonds between its Hf and the face's O and 3 hydrogen bonds between its Cl and the face's H", "shortest_distances_Å": {"its Hf to the face's O": 2.35, "its Cl to the face's H": 2.23}, "its_most_stretched_bond": "Hf–Cl, by 6%", "bader_charge_of_the_bound_molecule_e": -0.01, "binding_energy_eV": {"r²SCAN+rVV10": -1.14, "rev-vdW-DF2": -0.85, "optB88-vdW": -1.12, "HSE06-D3(BJ)": -1.18, "ωB97M-V": -1.29, "spread": "0.44 eV (39%)"}, "vibrations": "calculated", "desorption": {"log10_prefactor_per_second_at_250_C": 19.0, "log10_rate_constant_per_second": {"r²SCAN+rVV10": [6.9, 9.2, 10.8], "rev-vdW-DF2": [10.3, 12.0, "at once"], "optB88-vdW": [7.1, 9.4, 10.9], "HSE06-D3(BJ)": [6.4, 8.8, 10.5], "ωB97M-V": [5.1, 7.8, 9.6], "spread": [5.2, 4.2, null]}}}, "fastest_reaction_by_r²SCAN+rVV10_at_250_C": {"equation": "O–H* + HfCpCl₃ → O–Hf(C₅H₅)Cl₂* + HCl", "doubts": ["Some of these results are doubtful; see the notes after them."], "sort": "exchange of its Cl with the face's O–H", "lengths_at_its_top_Å": {"O–H, parting": 1.41, "H–Cl, forming": 1.41, "Hf–O, forming": 2.04}, "reaction_energy_with_the_by_product_in_the_gas_eV": {"r²SCAN+rVV10": -0.43, "rev-vdW-DF2": -0.41, "optB88-vdW": -0.58, "HSE06-D3(BJ)": -0.58, "ωB97M-V": -0.48, "spread": "0.17 eV (40%)"}, "desorption_barrier_of_the_by_product_eV": {"r²SCAN+rVV10": 0.35, "rev-vdW-DF2": 0.31, "optB88-vdW": 0.39, "HSE06-D3(BJ)": 0.37, "ωB97M-V": 0.34, "spread": "0.08 eV (23%)"}, "vibrations": "calculated", "log10_prefactor_per_second_at_250_C": 12.6, "notes_on_the_results": {"doubts": ["Another proposed path, which might be lower, came to nothing in DFT.", "A path with a saddle 0.38 eV lower was passed over, for its poorer product or its other stages."]}}, "other_reactions": [{"equation": "O–H* + HfCpCl₃ → O–HfCl₃* + CpH", "r²SCAN+rVV10": {"reaction_energy_with_the_by_product_in_the_gas_eV": -0.46}, "notes_on_the_results": {"doubts": ["A neighbouring proton served, and at the path's end its group hasn't got the reacting group's own in return."]}}]}}, "inhibitor_on_the_clean_surfaces": {"W(110)": {"cell": "1.13 nm², 64 atoms before the gas, 3×3 k-points and 510 eV", "whole_molecule": {"held_by": "2 bonds between its S and the face's W", "shortest_distances_Å": {"its S to the face's W": 2.42}, "bader_charge_of_the_bound_molecule_e": -0.22, "binding_energy_eV": {"r²SCAN+rVV10": -2.16, "rev-vdW-DF2": -1.87, "optB88-vdW": -1.83, "spread": "0.33 eV (15%)"}, "vibrations": "calculated", "desorption": {"log10_prefactor_per_second_at_250_C": 18.3, "log10_rate_constant_per_second": {"r²SCAN+rVV10": [-6.5, -1.8, 1.4], "rev-vdW-DF2": [-3.0, 1.1, 3.8], "optB88-vdW": [-2.5, 1.5, 4.2], "spread": [4.0, 3.3, 2.8]}}}, "fastest_reaction_by_r²SCAN+rVV10_at_250_C": {"equation": "BuSH → SBu* + H*, by S–H scission", "doubts": ["Some of these results are doubtful; see the notes after them."], "sort": "scission of its S–H bond", "bader_charge_of_the_gas's_atoms_at_its_end_e": -1.09, "vibrations": "calculated", "notes_on_the_results": {"doubts": ["No barrier was found on the path to its product, so its rate is an upper limit."]}}, "other_reactions": [{"equation": "BuSH → C₄H₉* + S* + H*, in which further bonds part too", "doubts": ["Some of these results are doubtful; see the notes after them."], "notes_on_the_results": {"doubts": ["Bonds other than its own changed too, and the energies include that.", "A path with a saddle 0.62 eV lower was passed over, for its poorer product or its other stages.", "Its reaction energy is that of a lower form of the product, to which no way was calculated."]}}]}, "SiO₂": {"whole_molecule": {"held_by": "2 hydrogen bonds between its S and the face's H", "shortest_distances_Å": {"its S to the face's H": 2.17}, "bader_charge_of_the_bound_molecule_e": 0.09, "binding_energy_eV": {"r²SCAN+rVV10": -0.94, "rev-vdW-DF2": -0.9, "optB88-vdW": -1.14, "HSE06-D3(BJ)": -1.03, "ωB97M-V": -0.94, "spread": "0.24 eV (26%)"}, "vibrations": "calculated", "desorption": {"log10_prefactor_per_second_at_250_C": 17.4, "log10_rate_constant_per_second": {"r²SCAN+rVV10": [7.6, 9.5, 10.8], "rev-vdW-DF2": [8.1, 9.9, 11.1], "optB88-vdW": [5.2, 7.5, 9.1], "HSE06-D3(BJ)": [6.5, 8.6, 10.0], "ωB97M-V": [7.6, 9.5, 10.8], "spread": [2.9, 2.4, 2.0]}}}, "fastest_reaction_by_r²SCAN+rVV10_at_250_C": {"equation": "OH* + BuSH → SBu* + H₂O", "sort": "condensation of its S–H with the face's O–H group", "lengths_at_its_top_Å": {"S–H, parting": 1.68, "Si–O, parting": 1.74, "H–O, forming": 1.16, "Si–S, forming": 2.47}, "desorption_barrier_of_the_by_product_eV": {"r²SCAN+rVV10": 0.2, "rev-vdW-DF2": 0.06, "optB88-vdW": 0.13, "HSE06-D3(BJ)": 0.06, "ωB97M-V": 0.17, "spread": "0.14 eV (70%)"}, "vibrations": "calculated", "log10_prefactor_per_second_at_250_C": 11.9}, "other_reactions": [{"equation": "BuSH → SBu* + H*, by S–H scission, opening one of the face's Si–O bonds", "notes_on_the_results": {"doubts": ["At 250 °C its product mostly falls back.", "A path with a saddle 0.12 eV lower was passed over, for its poorer product or its other stages."]}}]}}, "inhibitor_layers": {"W(110)": {"form": "a layer of C₄H₉S from BuSH, held by S–W bonds (BuSH → C₄H₉S* + ½ H₂)", "molecules_in_the_cell": 9, "molecules_per_nm2": 6.1, "height_Å": 8.1, "bonds_to_the_face": {"S–W": {"for_each_molecule": 2.9, "mean_Å": 2.48}}, "share_of_the_face_hidden_from_above": 0.99, "widest_opening_from_above_Å": 0.4, "widest_opening_with_one_missing_Å": 3.0, "energy_of_adding_the_first_eV": {"r²SCAN+rVV10": -2.84, "rev-vdW-DF2": -2.58, "optB88-vdW": -2.56, "spread": "0.28 eV (10%)"}, "loss_by_heat": {"equation": "C₄H₉S* → C₄H₉* + S*", "doubts": ["Some of these results are doubtful; see the notes after them."], "vibrations": "calculated and estimated", "notes_on_the_results": {"doubts": ["By r²SCAN+rVV10 at 250 °C its product mostly falls back, so its rate of crossing is an upper limit on its decomposing by this path.", "In C₄H₉S* → C₄H₉* + S* nothing was followed to the gas. Its products were reached by no joined path, and may still lie far above their lowest places. So the molecule may decompose nearly as fast as it crosses that top.", "Its reaction energy is that of a lower form of the product, to which no way was calculated.", "The layer is crowded, in that its weakest molecule gains 0.6 eV less than a lone one in r²SCAN+rVV10. Any one molecule's loss can relieve that, so a fast loss may only thin the layer."]}}, "loss_by_H₂O": {"equation": "C₄H₉S* + H₂O → BuSH + OH*", "doubts": ["Some of these results are doubtful; see the notes after them."], "note": "In r²SCAN+rVV10 its top is crossed far faster than this, and the rate is set by the escape of what leaves.", "vibrations": "calculated", "notes_on_the_results": {"doubts": ["This is of H₂O's binding. The face has rearranged under the bound molecule, in that 1 of its W–S bonds parted. The binding includes that, and no barrier to it was searched for.", "The layer is crowded, in that its weakest molecule gains 0.6 eV less than a lone one in r²SCAN+rVV10. Any one molecule's loss can relieve that, so a fast loss may only thin the layer."]}}}, "SiO₂": {"form": "a layer of C₄H₉S from BuSH, held by S–Si bonds, in place of some of the face's OH (BuSH + OH* → C₄H₉S* + H₂O)", "molecules_in_the_cell": 5, "molecules_per_nm2": 3.4, "height_Å": 3.5, "bonds_to_the_face": {"S–Si": {"for_each_molecule": 1.0, "mean_Å": 2.11}}, "share_of_the_face_hidden_from_above": 0.94, "widest_opening_from_above_Å": 1.6, "widest_opening_with_one_missing_Å": 2.4, "face's_protons_left_in_the_cell": {"O–H": 1}, "energy_of_adding_the_first_eV": {"r²SCAN+rVV10": 0.24, "rev-vdW-DF2": 0.19, "optB88-vdW": 0.06, "HSE06-D3(BJ)": 0.06, "ωB97M-V": 0.2, "spread": "0.18 eV (75%)"}, "notes_on_the_results": {"doubts": ["By r²SCAN+rVV10 this form wouldn't be taken up in 100 s at 100 Pa and then stay for a second, between 100 and 300 °C, so the layer may not form.", "At 200 °C, with the inhibitor at 100 Pa and what it gives off at 0.1 Pa, this layer's free energy is about 1.7 eV a cell above that of the clean face, by r²SCAN+rVV10 and a lone molecule's thermal terms. So it would fill only with more of the inhibitor, or less of that gas."]}}}, "precursor_on_a_full_layer": {"W(110)": {"note": "These take the layer as given, though r²SCAN+rVV10 doesn't show it to stay at 150 or 250 or 350 °C.", "cell": "1.48 nm², with 210 atoms in the slab and its layer, 2×2 k-points and a cutoff of 510 eV", "whole_molecule": {"held_by": "no bond or hydrogen bond, going by distances", "shortest_distances_Å": {"its Cl to an inhibitor's H": 2.99}, "height_of_its_Hf_above_the_undisturbed_layer's_highest_heavy_atom_Å": 3.9, "bader_charge_of_the_bound_molecule_e": -0.1, "binding_energy_eV": {"r²SCAN+rVV10": -0.32, "rev-vdW-DF2": -0.29, "optB88-vdW": -0.44, "spread": "0.15 eV (47%)"}, "vibrations": "estimated", "desorption": {"log10_rate_constant_per_second": {"r²SCAN+rVV10": ["at once", "at once", "at once"], "rev-vdW-DF2": ["at once", "at once", "at once"], "optB88-vdW": ["at once", "at once", "at once"]}}}}, "SiO₂": "It wasn't calculated, since this layer isn't shown to stay at any of these temperatures, by any of the methods."}, "precursor_on_a_layer_with_one_molecule_missing": {"W(110)": {"note": "These take the layer as given, though r²SCAN+rVV10 doesn't show it to stay at 150 or 250 or 350 °C.", "cell": "1.48 nm², with 196 atoms in the slab and its layer, 2×2 k-points and a cutoff of 510 eV", "whole_molecule": {"held_by": "no bond or hydrogen bond, going by distances", "shortest_distances_Å": {"its H to an inhibitor's H": 2.19}, "height_of_its_Hf_above_the_undisturbed_layer's_highest_heavy_atom_Å": 2.0, "bader_charge_of_the_bound_molecule_e": -0.06, "binding_energy_eV": {"r²SCAN+rVV10": -0.55, "rev-vdW-DF2": -0.43, "optB88-vdW": -0.66, "spread": "0.23 eV (42%)"}, "vibrations": "estimated", "desorption": {"log10_rate_constant_per_second": {"r²SCAN+rVV10": [12.6, "at once", "at once"], "rev-vdW-DF2": ["at once", "at once", "at once"], "optB88-vdW": [11.3, 12.5, "at once"]}}}, "fastest_reaction_by_r²SCAN+rVV10_at_250_C": {"equation": "HfCpCl₃ → C₅H₄Cl₃Hf* + H*, by C–H scission", "doubts": ["Some of these results are doubtful; see the notes after them."], "sort": "scission of one of its C–H bonds", "lengths_at_its_top_Å": {"C–H, parting": 1.44}, "vibrations": "estimated", "log10_prefactor_per_second_at_250_C": 10.2, "notes_on_the_results": {"doubts": ["The search met a form of the layer that lies 0.20 eV below the one that it was given, and its energies count from that.", "The search moved inhibitors by up to 1.8 Å across the face, and the energies include that. No barrier to those moves was calculated, so the layer may block more than this shows."]}}, "notes_on_the_results": {"doubts": ["The search met a form of the layer that lies 0.20 eV below the one that it was given, and its energies count from that."]}}, "SiO₂": "It wasn't calculated, since this layer isn't shown to stay at any of these temperatures, by any of the methods."}, "comparison": {"about": "These are calculated steps on ideal slabs, and no forecast of whether or where a film grows, even where the methods agree. A rule that we built on such steps called 22 of 50 published cases of selective deposition rightly (44%), where always saying “no selectivity” gets 25. What follows comes from the same states as the rates above. The precursor's uptake is how often an empty site gains it for at least a second. Where the bound molecule stays that long, every collision is assumed to count, less any that a calculated saddle before that state turns back. Otherwise it's the collisions times the chance of its likeliest reaction that leaves its central atom there. It has a range where a product can fall back or carry that atom off, or where the whole molecule, if it ignored its neighbours, would fill most sites but leaves within a second, as the further step that uses that state up takes a second or no time. Where r²SCAN+rVV10 has a by-product leave within that second, its calculated exit is the further step, and gives no range. By our own criterion the inhibitor stays where a lone molecule takes the layer's form within 100 s at 100 Pa, and then can't return to the gas within a second. A form that loses an H to a metal, or an acidic one to a bare metallic nitride's N or a metal's adsorbed O (whose hop to the metal is assumed), stays instead unless it's over 0.2 eV uphill in free energy, with that H adsorbed or gone as H₂ at 0.1 Pa, and always where we lack the H's energy. The layer is then taken to be complete, unless heat removes one of its molecules, or takes one over the top of a scission on a metal (other than a β hydrogen's), within a second, which may only thin it, and the precursor then has no rate. Nor has it where a form that wouldn't last crosses such a top, or loses one of two fragments other than H, sooner than it returns to the gas. Otherwise, where no form stays the surface is taken to be clean, though a few molecules may still break there, and where only another form does, whose layer wasn't calculated, the precursor has no rate. A layer is full by our own cut-off on what a further molecule gains, and a missing molecule's site is as it was before the inhibitor came. Further bonds, cross-links and reactions of a molecule's leftover ligands are left out, and only a few sorts of loss were searched. A form that has given off a by-product is assumed not to return, though on a hydroxylated oxide it might, by taking a neighbouring OH's proton.", "the_inhibitor's_fate": {"W(110)": {"r²SCAN+rVV10": ["thins or decomposes", "thins or decomposes", "thins or decomposes"], "rev-vdW-DF2": ["thins or decomposes", "thins or decomposes", "thins or decomposes"], "optB88-vdW": ["thins or decomposes", "thins or decomposes", "thins or decomposes"]}, "SiO₂": {"r²SCAN+rVV10": ["reacts too slowly to stay", "reacts too slowly to stay", "reacts too slowly to stay"], "rev-vdW-DF2": ["reacts too slowly to stay", "reacts too slowly to stay", "reacts too slowly to stay"], "optB88-vdW": ["reacts too slowly to stay", "reacts too slowly to stay", "reacts too slowly to stay"], "HSE06-D3(BJ)": ["reacts too slowly to stay", "reacts too slowly to stay", "reacts too slowly to stay"], "ωB97M-V": ["reacts too slowly to stay", "reacts too slowly to stay", "reacts too slowly to stay"]}}, "log10_of_the_precursor's_uptake_on_W(110)_over_that_on_SiO₂": {"without the inhibitor": {"r²SCAN+rVV10": [1.2, 2.2, 2.8], "rev-vdW-DF2": [2.3, 3.1, 3.6], "optB88-vdW": [0.2, 1.0, 1.8], "spread": [2.1, 2.1, 1.8]}}, "at_250_C": {"without the inhibitor": "By r²SCAN+rVV10, on W(110) the precursor binds by 3.3 eV and stays, and is assumed to be taken up at every collision, which is an upper limit, as any barrier on its way in is left out. On W(110) its bound state already has a bond far longer than in the gas, and so is partly reacted. On SiO₂ the precursor is taken up by reacting (O–H* + HfCpCl₃ → O–Hf(C₅H₅)Cl₂* + HCl), at about 10^2 s⁻¹. On SiO₂ that reaction may have an easier way than the one that is given, so the rate may be too low. Its calculated uptake is at least tenfold faster on W(110) by all 3 methods. It's over 1 s⁻¹ on both by all 3 methods."}}, "run_times": {"about": "Measured hours of all the calculations that this pair draws on, most of which other records share. A card is a GPU.", "programs": ["dft", "dft", "PET-MAD-S 1.6.0", "simple-dftd3 1.7"], "r²SCAN+rVV10": {"core_hours": 1587.46, "card_hours": 0.05}, "rev-vdW-DF2": {"core_hours": 243.57}, "optB88-vdW": {"core_hours": 236.66}, "HSE06-D3(BJ)": {"core_hours": 12.63, "card_hours": 0.1}, "ωB97M-V": {"core_hours": 29.68, "card_hours": 0.17}, "searches, and other runs": {"core_hours": 661.45, "card_hours": 0.26}}}